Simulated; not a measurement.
{"formula": "YbOCl", "space_group": "R-3m", "property": "core-level shift in X-ray photoemission", "of": {"line": "Yb 4d", "reference": "fcc ytterbium, in space group 225"}, "method": {"name": "r²SCAN without spin–orbit coupling, with a core electron taken out of one atom in a supercell of 96 atoms, and the valence electrons relaxed (ΔSCF). Our own script subtracts the reference crystal's result", "program": "VASP 6.6.1, with our DFT code and pydefect 0.10.1 for a charged supercell's images", "known_error": "We have set no line of Yb against a measurement, and it may miss by more than other elements' did. Our only tests on magnets were ten lines of Fe, Co, Ni, NiO, Co₃Sn₂S₂, CuBi₂O₄ and VN (to which r²SCAN gives moments), of which divalent Cu's lay 1.5 eV below the measured one, and the others from 0.7 below to 0.4 above, while in ionic oxides without moments most lines were about 1 eV too high."}, "notes": ["The hole leaves the supercell charged. The screening part includes a correction of +0.45 eV for its periodic images, with the electrons' permittivity of 3.5 to 4.0 that our DFT code gives in PBEsol+U.", "Counted from the valence band's top, as the known error's measurements of such crystals are too, a shift tells as much of that top as of the atom's charge. Counted from the Fermi level, as most spectra are, the line would lie higher by up to that top's real distance from the conduction band. The top is r²SCAN's, whose error differs between kinds of state, so a small shift between two crystals with unlike tops may be the functional's.", "A real line of Yb is often split, since a hole can change the filling of the f shell or couple to it, and this gives only one energy for it.", "A positive shift is a higher binding energy than the reference's. The initial-state part is from the level's depth in the ground state, and the screening part is positive where the hole is screened less well than in the reference. Satellites, vibrations and surfaces are left out.", "The level's depth is from the crystal's own cell, and the screening part from two runs of the supercell with the same settings, with the hole and without. There the hole's atom is a species of its own, and the others may have softer PAW files.", "The reference was calculated at its structure as relaxed in r²SCAN.", "The remaining notes are on the crystal's structure and ground state.", "r²SCAN binds trivalent Yb too weakly, by about 0.6 eV for each Yb atom beyond its usual error, and divalent YbCl₂ by 0.4, in our tests against measurement. It also puts Yb's filled 4f levels too high, which narrows the gap of a compound of divalent Yb or closes it.", "Beside the open 4f shell of trivalent Ce, Eu or Yb, the gap in r²SCAN+rVV10 usually opens at the 4f levels, and was 4 to 8 times too narrow in our tests on five oxides.", "r²SCAN+rVV10 can choose the wrong magnetic order, or give one to a crystal that really has none."], "caution": "Some of these results are doubtful; see the notes after them.", "structure": {"cell": {"a": 3.71, "c": 27.546}, "sites": [["Yb", "6c", 0, 0, 0.1157], ["O", "6c", 0, 0, 0.1968], ["Cl", "6c", 0, 0, 0.3872]], "relaxed_in": "r²SCAN+rVV10", "starting_structure": "a calculated one from the Materials Project"}, "values": {"binding_energy_shift_eV": null, "counted_from": "the valence band's top", "reference_counted_from": "the Fermi level"}, "ground_state": {"method": "r²SCAN+rVV10", "program": "our DFT code", "energy_above_hull_meV_per_atom": 0, "magnetic_order": "ferromagnetic", "kind_of_order_is_decided_in_this_method": false}, "notes_on_the_results": {"notes": ["Without any hole, VASP's electrons ended with other moments or a much narrower gap, and so not in the crystal's own state. These numbers are that other state's, and aren't counted as this crystal's values.", "Only the shift is given, since we have no measured line of the reference to set a scale.", "These are the figures that aren't counted. Yb: 3.03 eV higher than in fcc ytterbium: +1.77 from the level's depth in the ground state, and +1.26 from the screening of the hole.", "The spins were started in the crystal's ferromagnetic order. The reference, fcc ytterbium, is calculated with no moments allowed, so any shift includes what the moments themselves do. The calculated moment on Yb, if it is real, would split the line into a multiplet. That is left out, since the level is averaged over both spins, so a spectrum's tallest peak may lie elsewhere.", "The f states of Yb are treated as ordinary bands, without spin–orbit coupling or a correction for their correlation. If they lie at the valence band's top, the energy, which is counted from there, is less sure than usual. This treatment puts Yb's 4f level too high, which raises the energy wherever that level is the top. For the hole's screening alone, Yb is taken as divalent, with its 4f electrons held in the core.", "The remaining notes are on the crystal's structure and ground state.", "Only estimates put some other structures of this formula higher, so one may still be lower. They rest partly on a stored DFT result in our DFT code's r²SCAN, shifted by a fit to the scale of our DFT code's r²SCAN+rVV10, and partly on a structure that a learned potential relaxed, and DFT didn't.", "The magnetic order is undecided, since the lowest states are too close to rank with confidence.", "The gap depends on the order: in r²SCAN+rVV10 and on the same k-points, another state, with opposed spins and no net moment, has a gap that is 0.08 eV wider."]}, "run_times": {"this_property": ["Our DFT code, PBEsol+U DFPT permittivity and Born charges with their ground state (6 atoms, 432 k-points, 576-point k-mesh for the field's response in a reduced basis, 1,536-point k-mesh for the sum of the electric susceptibility, spin-polarised): 4.2 min on 16 vCPUs (Intel Xeon).", "pydefect, image-charge correction: 2 s on 4 vCPUs (AMD EPYC).", "Its runs, timed or not, include those on its reference."]}}